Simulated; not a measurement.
{"formula": "BN", "space_group": "R3m", "property": "dielectric response", "method": {"name": "r²SCAN perturbation theory for the field, and r²SCAN+rVV10 finite displacements for the vibrations, at 0 K", "program": "dft", "known_error": "In our tests against measurements, in r²SCAN, electronic permittivities of main-group and closed-shell compounds were typically 4% too high (65 crystals), and static ones under 20 were 4% off (85, mostly measured at room temperature)."}, "notes": ["The indices and the reflectance, at normal incidence, hold well below the gap and above the vibrations, and the polarisability is by Clausius and Mossotti's relation. A single permittivity is a mean over directions, and the single index and the reflectance follow from the mean electronic permittivity. The principal indices are listed lowest first, and the birefringence is their spread.", "Tensors have x along a and y in the plane of a and b, and a Born tensor is that of the atom at its site's listed position, with a row for each direction of the field.", "The listed frequencies are harmonic, at Γ and transverse, with each degenerate set given once. Stability away from Γ wasn't calculated.", "The static permittivity is for a cell that keeps its shape, so it leaves out any part from a piezoelectric strain.", "The remaining notes are on the crystal's structure and ground state.", "The gap in r²SCAN+rVV10 is typically 20 to 30% too narrow, by our tests."], "values": {"static_permittivity": 5.24, "electronic_permittivity": 3.89, "ionic_permittivity": 1.35, "refractive_index": 1.97, "principal_refractive_indices": [1.636, 2.121, 2.121], "birefringence": 0.485, "reflectance_below_the_gap": 0.107, "electronic_polarisability_Å3_per_formula_unit": 2.06, "static_permittivity_tensor": [[6.29, 0, 0], [0, 6.29, 0], [0, 0, 3.14]], "electronic_permittivity_tensor": [[4.5, 0, 0], [0, 4.5, 0], [0, 0, 2.68]], "born_charges_e": [{"site": "B", "mean": 2.06, "tensor": [[2.71, 0, 0], [0, 2.71, 0], [0, 0, 0.77]]}, {"site": "N", "mean": -2.06, "tensor": [[-2.71, 0, 0], [0, -2.71, 0], [0, 0, -0.77]]}], "infrared_active_frequencies_cm-1": [764, 1372], "permittivity_that_each_adds": [0.16, 1.19], "other_optical_frequencies_cm-1": [], "highest_polar_longitudinal_frequency_cm-1": 1622}, "measured": ["Measured on BN (phase not stated): electronic permittivity 4.5 (optical dielectric constant).", "Measured on BN (zincblende, F-43m): electronic permittivity 4.5.", "Measured on BN (cubic): electronic permittivity 4.5 (polycrystal, 298 K, hot-pressed compact of crystallites, infrared reflectivity oscillator analysis).", "Measured: highest zone-centre phonon 1366 cm⁻¹ (rhombohedral, ABC stacking, powder, Raman spectroscopy).", "Measured on BN (zincblende, F-43m): refractive index 2.1 (300 K).", "Measured on BN (zincblende, F-43m): refractive index 2.117 (nominally at 540-590 nm).", "Measured on BN (phase not stated): refractive index 2.117 (at 589 nm, cation coordination 4, mean if anisotropic).", "Measured on BN (hexagonal layered (hBN), P63/mmc): size of the birefringence 0.9 (single crystal, at 250 nm, optically negative, imaging spectroscopic ellipsometry).", "Measured on BN (cubic): static permittivity 7.1 (polycrystal, 298 K, hot-pressed compact of crystallites, infrared reflectivity oscillator analysis).", "Measured on BN (cubic, F-43m): zone-centre LO phonon 1305 cm⁻¹ (zero-pressure intercept of linear pressure fit, Raman spectroscopy).", "Measured on BN (zincblende, F-43m): zone-centre LO phonon 162 meV (approximate value, Raman spectroscopy).", "Measured on BN (cubic, F-43m): zone-centre LO phonon 1305 cm⁻¹ (polycrystal, Raman scattering)."], "structure": {"cell": {"a": 2.5, "c": 9.759}, "sites": [["B", "3a", 0, 0, 0], ["N", "3a", 0, 0, 0.333]], "relaxed_in": "r²SCAN+rVV10", "starting_structure": "a calculated one from the Materials Project"}, "ground_state": {"method": "r²SCAN+rVV10", "program": "dft", "energy_above_hull_meV_per_atom": 0, "magnetic_order": "none"}, "notes_on_the_results": {"notes": ["Of the 1.35 that the ions add to the mean permittivity, 1.19 comes from the vibration at 1372 cm⁻¹ (kinetic energy 56% B and 44% N) and 0.16 from that at 764 cm⁻¹ (56% B and 44% N). The polar vibrations' mean frequency, weighted by what each adds and taken over inverse squares, is 1224 cm⁻¹.", "The lowest optical vibration's kinetic energy is 56% B and 44% N, and the highest one's 56% B and 44% N."]}, "run_times": {"this_property": ["r²SCAN+rVV10 finite-difference Γ-point phonons with their ground state (2 atoms, 675 k-points): 6 s on 4 vCPUs (AMD EPYC).", "r²SCAN DFPT permittivity and Born charges with their ground state (2 atoms, 675 k-points, further k-points of its own for the field's response): 6 s on 4 vCPUs (AMD EPYC).", "Together these used 48 vCPU-seconds."]}}